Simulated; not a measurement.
{"formula": "LaRhAg", "space_group": "Pmma", "property": "electric field gradients and quadrupole couplings", "method": {"name": "r²SCAN", "program": "dft", "known_error": "In our tests on 74 crystals, 83 quadrupole couplings of various elements lay typically 10% from the measured ones, and within 25% four times in five, though small ones can be far off."}, "notes": ["The gradients are for atoms at rest. Vzz is the tensor's principal value of largest size. A coupling is the size of eQVzz/h, for the isotope's tabulated quadrupole moment Q (Stone, IAEA, INDC(NDS)-0833, 2021)."], "caution": "Some of these results are doubtful; see the notes after them.", "values": {"sites": {"La": {"Vzz_1e21_V_per_m2": 3.52, "asymmetry": 0.24, "Vzz_axis": "along c", "isotope": "139La", "quadrupole_coupling_size_MHz": 17.6, "highest_NQR_line_MHz": 3.74}, "Rh": {"Vzz_1e21_V_per_m2": 5.65, "asymmetry": 0.94}, "Ag": {"Vzz_1e21_V_per_m2": -10.6, "asymmetry": 0.91}}}, "structure": {"cell": {"a": 4.201, "b": 3.86, "c": 8.73}, "sites": [["La", "2e", 0.25, 0, 0.1986], ["Rh", "2f", 0.25, 0.5, 0.9074], ["Ag", "2f", 0.25, 0.5, 0.5968]], "relaxed_in": "r²SCAN", "starting_structure": "a calculated one from the Alexandria database"}, "ground_state": {"method": "r²SCAN", "program": "dft", "energy_above_hull_meV_per_atom": 93, "magnetic_order": "none"}, "notes_on_the_results": {"notes": ["At Rh and Ag, a coarser mesh of k-points may change the gradient by up to a quarter, or by 0.04 × 10²¹ V/m² where it is small.", "Where the asymmetry is near 1, Vzz's sign and axis say little."]}, "run_times": {"this_property": ["r²SCAN single point with electric field gradients (6 atoms, 2,912 k-points): 27 s on 16 vCPUs (Intel Xeon).", "r²SCAN single point with electric field gradients (6 atoms, 1,320 k-points): 57 s on 4 vCPUs (Intel Xeon).", "Together these used 11 vCPU-minutes."]}}